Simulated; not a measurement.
{"formula": "ThBe13", "space_group": "Fm-3c", "property": "optical response and colour of a metal", "method": {"name": "r²SCAN", "program": "dft", "known_error": "In our tests on 21 metals, its reflectance near 633 nm missed the measured one by 4 percentage points in the median, but by 19 to 28 in copper, TiN and AuAl₂, and in an earlier test by 38 in VN."}, "notes": ["The spectrum is that of independent particles, without local fields or spin–orbit coupling. The free electrons' damping isn't calculated, but taken as 0.1 eV. The transitions between bands are smeared by 0.1 eV, and their lifetimes, which would smooth peaks and dips, are left out.", "A reflectance is a flat surface's at normal incidence, and the colour is that of its mirror reflection in daylight. They and ε are means over polarisations. The film is free-standing and has that mean ε, and the sunlight is AM1.5G. The sphere is far smaller than the wavelength, and a value for a range is a mean over photon energy. The dip is the lowest clear local minimum from 390 to 750 nm, and its place is only rough.", "The lowest plasmon is taken as the first energy at which ε₁ rises through zero with an ε₂ under 2, or under 5 if that zero is sharp. The strongest peak of energy loss can lie far higher. Over 8 eV ε₁ often grazes zero, so the plasmon can be many eV wide, and another zero could have counted. Its energy hasn't been tested against measurement."], "structure": {"cell": {"a": 10.353}, "sites": [["Th", "8a", 0.25, 0.25, 0.25], ["Be", "8b", 0, 0, 0], ["Be", "96i", 0, 0.1127, 0.175]], "relaxed_in": "r²SCAN", "starting_structure": "a measured one from the Crystallography Open Database"}, "values": {"unscreened_plasma_energy_of_free_electrons_eV": 4.36, "lowest_plasmon_eV": 17.04, "interband_onset_eV": null, "reflectance_percent": {"450 nm": 48, "550 nm": 48, "633 nm": 47, "650 nm": 48}, "permittivity_at_633_nm": {"ε1": 4.8, "ε2": 17}, "dip_in_reflectance": {"wavelength_nm": 600, "reflectance_percent": 47}, "interband_ε2": {"0.5 eV": 57, "0.75 eV": 33, "1 eV": 16, "1.25 eV": 14, "1.5 eV": 20, "2 eV": 17, "3 eV": 20, "5 eV": 8.3}, "colour_CIELAB": {"L*": 75, "a*": -1, "b*": 0, "C*": 1}, "sunlight_absorbed_by_an_opaque_piece_percent": 45, "daylight_through_a_10_nm_film_percent": 24, "absorption_of_a_small_sphere_in_water_um2_per_um3": {"400 to 700 nm": 12, "700 to 1350 nm": 7.0}, "mean_interband_ε2_from_800_to_2500_nm": 24}, "ground_state": {"method": "r²SCAN", "program": "dft", "energy_above_hull_meV_per_atom": 0, "magnetic_order": "none"}, "notes_on_the_results": {"notes": ["The mean ε₁ first rises through zero at 1.24 eV, but with an ε₂ of 14 that is too damped to count as a plasmon. The lowest zero that is sharp, or has little loss, is the plasmon at 17.04 eV.", "Up to 8 eV, the mean ε₂ of the transitions between bands has a local peak of 21 at 3.1 eV. It is already over 1 at 0.3 eV, the lowest energy that is looked at, so no onset is given. A clear window, in which it stays under 1 just above the plasmon, is looked for only where the plasmon lies under 5 eV.", "Between 0.5 and 5 eV, a small sphere of it in water absorbs with its most prominent peak at 1.20 eV, where its cross-section for each volume is 8.9 μm² per μm³ and ε is −2.1 + 14i. By 5 eV that cross-section has risen further, to 64. The sphere's plasmon needs ε₁ near −3.5 and a small ε₂."]}, "run_times": {"this_property": ["r²SCAN single point with independent-particle optics (28 atoms, 6×6×6 k-mesh, 118 empty bands): 8.9 min on 4 vCPUs (AMD EPYC)."]}}